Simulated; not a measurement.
{"material": "amorphous SiO₂/largely crystalline HfO₂ with an oxide layer of 75% Th and 25% Ba", "family": "dipole layers between amorphous silica and largely crystalline hafnia", "design": {"dopant": "Th", "codopant": "Ba", "share": 25}, "added_cations_1e14_per_cm2": {"Ba": 1.81, "Th": 5.44}, "method": "Learned potentials made this structure. NEP89 quenched the two films, and PET-MAD relaxed them, and then, with every mass set to 25 u, melted the middle of the stack at 5000 K, held it at 3200 K for 4.5 ps, cooled it to 1400 K in 9 ps and then to 100 K, and relaxed it. r²SCAN at 500 eV (PAW, Γ point, dipole correction) then relaxed it for up to 12 steps, towards 0.12 eV/Å. Atoms tagged 0 stayed where the potentials put them, and those tagged 2 moved as one body. The undoped stacks' and crystalline oxides' values were calculated beforehand in the DFT code, with the same PAW files. A threshold shift is the vacuum step of a blank, which is the same stack with a layer of HfO₂, less this stack's.", "check_against_measurements": "This method missed its check: for six elements, differences between mean shifts were 0.32 V off, where 0.25 was allowed and predicting no change gives 0.44. That supports a large change's direction, and not its size. The other quantities are unchecked. No measured shift was compared for Ba. No measured shift was compared for Th.", "limits": "There is no silicon channel, gate metal or fixed charge, and the layer was put at the interface by hand. The potentials have no explicit long-range electrostatics. PET-MAD's energies favour large dipoles more than r²SCAN's do, so it probably exaggerates differences between layers. The slab's free faces can set its gap. The melt's height is fixed by an assumed volume for each oxide, which the added thickness mostly repeats.", "note": "This is one small glass. Its step scatters from glass to glass by 0.6 to 1.2 V, depending on the layer, so only the mean of many is a prediction. A state's shares are as the DFT code divides it among the atoms, and another division would give other shares.", "zero_of_the_shifts": "The blank only adds HfO₂ to HfO₂, which should shift nothing, yet its vacuum step lies 0.26 ± 0.05 V from that of the stack with no layer, for an unknown cause. So the zero of these shifts is unsure by about that much, and those from the blank were mostly more negative than the measured ones.", "threshold_shift_of_all_cells_V": {"mean": -0.793, "standard_error": 0.072, "cells": 128, "mean_from_the_stack_with_no_layer": -0.529}, "r2SCAN": {"vacuum_step_hafnia_less_silica_eV": -0.283, "slab_gap_eV": 4.252, "highest_filled_state_shares": {"O": 0.95, "Si": 0.0, "Hf": 0.05, "Ba": 0.0, "Th": 0.0}, "lowest_empty_state_shares": {"O": 0.55, "Si": 0.1, "Hf": 0.04, "Ba": 0.03, "Th": 0.29}, "threshold_shift_V": -0.264, "largest_force_left_eV_per_angstrom": 0.47, "dopants": {"Ba": {"effective_coordination_number": 5.81, "oxygen_bond_angstrom": 2.741, "share_of_its_oxygens_on_Si": 1.0, "share_of_its_oxygens_on_Hf": 0.0}, "Th": {"effective_coordination_number": 5.73, "oxygen_bond_angstrom": 2.351, "share_of_its_oxygens_on_Si": 0.45, "share_of_its_oxygens_on_Hf": 0.61}}, "Si_O_Si_bridges": 38, "oxygens_on_one_Si": 20, "O_O_bonds": 0}, "structure_from_the_learned_potentials": {"cell_angstrom": [10.5, 10.5, 30.0], "elements": "O O Si Si O O O O O Si O O O Si Si Si O O Si O Si O O Si O Si O Si O O O O O O O Si Si O Si O Si Si Si O O O Si Si O Si O O O O Si O O Si O O O O O O Si O O O O O Si O Hf O O O O Hf Hf Hf O O O O O Hf O Hf O Hf O O O O Hf Hf O O Hf O O O Hf Hf Hf O O O O Hf O O Hf O O Hf Hf O O O O O O O O Hf O Hf O O O O Hf O O O Hf Hf O Hf O O Hf O Ba O O O O Ba O O O Th Th Th O O Th O Th O O O O Th", "tags": "0101110001010011111010110011101101100000001000010100000110111011010100112212122211112121211122221212111212221122211211221221111211121221222112121111111111111111111111", "positions_angstrom": [[4.548, 9.423, 6.393], [2.131, 3.105, 10.246], [1.286, 8.733, 9.002], [2.448, 1.748, 9.399], [6.206, 9.466, 14.125], [2.864, 0.592, 10.406], [8.358, 1.677, 8.563], [8.595, 7.397, 7.856], [8.01, 4.345, 7.668], [4.854, 5.681, 10.297], [7.079, 8.586, 5.903], [9.665, 3.615, 9.589], [4.397, 6.359, 8.78], [4.321, 5.8, 7.283], [7.54, 9.382, 15.075], [4.605, 9.438, 14.506], [4.004, 8.198, 13.646], [8.754, 4.378, 12.041], [9.705, 4.758, 10.786], [0.946, 1.65, 8.545], [9.356, 7.437, 9.314], [2.76, 8.645, 8.314], [3.776, 0.206, 13.856], [5.831, 2.803, 10.786], [8.089, 6.135, 5.677], [7.242, 4.876, 6.324], [9.806, 3.351, 19.861], [3.07, 3.514, 11.496], [2.5, 0.117, 17.828], [6.336, 0.711, 5.421], [5.524, 6.744, 11.26], [1.604, 7.506, 12.206], [6.229, 2.314, 7.46], [8.258, 2.785, 14.136], [3.598, 5.059, 11.268], [0.662, 1.818, 6.934], [0.393, 9.435, 6.327], [3.767, 2.085, 8.395], [6.037, 2.273, 5.863], [2.039, 2.406, 6.358], [8.977, 3.139, 8.132], [6.831, 1.205, 8.461], [10.409, 9.838, 14.652], [0.237, 0.528, 6.028], [6.647, 10.227, 7.84], [4.456, 2.57, 5.722], [3.451, 2.866, 6.977], [7.392, 6.613, 16.604], [1.895, 8.942, 5.885], [0.958, 6.159, 12.851], [9.952, 2.892, 6.849], [6.951, 3.549, 5.351], [3.434, 4.455, 7.26], [9.718, 8.455, 5.734], [8.378, 7.651, 6.269], [4.417, 2.574, 11.494], [10.216, 0.623, 15.658], [3.227, 8.516, 6.74], [0.592, 5.159, 11.544], [8.974, 6.061, 10.139], [8.817, 8.624, 10.255], [3.613, 6.975, 6.413], [6.948, 2.657, 11.942], [5.762, 4.265, 10.034], [6.135, 9.835, 6.342], [6.194, 1.461, 9.908], [0.512, 7.299, 9.178], [7.686, 7.812, 15.487], [0.296, 9.447, 7.94], [5.799, 5.492, 6.717], [7.589, 3.735, 12.999], [1.054, 9.475, 10.385], [1.462, 0.177, 23.119], [5.297, 8.931, 22.64], [6.703, 0.148, 20.978], [0.094, 0.181, 24.592], [1.084, 6.979, 20.848], [9.3, 1.927, 24.219], [1.462, 7.177, 23.118], [9.3, 8.926, 24.222], [1.591, 3.725, 21.054], [5.136, 1.902, 18.493], [0.721, 5.413, 18.158], [0.745, 10.227, 13.295], [5.342, 7.18, 24.598], [8.036, 7.441, 19.722], [8.154, 0.177, 24.648], [8.48, 3.97, 18.395], [2.574, 1.927, 22.835], [0.979, 1.526, 17.331], [2.033, 2.621, 18.615], [4.299, 3.918, 14.989], [0.095, 7.18, 24.593], [8.154, 3.678, 24.646], [4.047, 8.926, 24.223], [6.711, 7.177, 23.124], [2.098, 5.663, 13.952], [0.047, 5.433, 22.635], [3.336, 2.189, 14.51], [7.822, 1.928, 22.836], [7.223, 7.476, 17.975], [8.648, 5.603, 16.825], [8.447, 1.877, 15.872], [1.462, 3.677, 23.118], [4.927, 9.282, 20.554], [8.154, 7.176, 24.649], [5.343, 0.179, 24.597], [7.823, 5.428, 22.835], [4.122, 0.594, 20.509], [5.892, 1.966, 20.367], [7.825, 8.927, 22.836], [5.343, 3.679, 24.598], [4.046, 5.427, 24.224], [1.367, 0.481, 20.958], [7.689, 2.087, 19.315], [4.047, 1.926, 24.225], [4.403, 0.301, 17.476], [7.188, 3.123, 16.821], [0.048, 8.932, 22.636], [5.296, 5.432, 22.641], [6.668, 3.718, 21.107], [0.094, 3.679, 24.591], [2.902, 3.678, 24.646], [1.856, 7.851, 17.835], [8.984, 5.741, 19.725], [2.633, 2.143, 20.381], [10.407, 0.47, 18.726], [6.712, 0.176, 23.125], [6.345, 7.206, 20.857], [6.562, 4.7, 18.822], [9.73, 2.758, 17.152], [2.902, 0.177, 24.647], [3.805, 7.543, 17.857], [0.047, 1.932, 22.633], [2.576, 8.928, 22.832], [1.903, 2.282, 15.718], [9.298, 5.427, 24.22], [6.711, 3.678, 23.124], [5.296, 1.933, 22.64], [5.36, 5.171, 20.426], [5.97, 5.928, 16.15], [2.901, 7.177, 24.645], [0.46, 5.182, 20.104], [2.574, 5.428, 22.834], [7.847, 7.17, 12.415], [4.262, 3.443, 20.417], [10.195, 6.37, 13.834], [4.664, 1.61, 15.994], [0.463, 8.554, 15.458], [9.489, 0.407, 10.914], [7.479, 0.093, 16.125], [3.292, 6.43, 16.185], [8.835, 9.598, 14.065], [5.114, 3.846, 17.165], [9.357, 1.22, 20.464], [2.497, 9.474, 12.089], [4.412, 9.186, 16.094], [9.294, 8.896, 19.95], [0.871, 6.432, 16.102], [5.188, 9.201, 18.544], [1.132, 8.963, 19.72], [6.581, 4.905, 13.44], [2.481, 3.129, 12.925], [3.369, 8.244, 20.001], [4.272, 5.865, 18.827], [4.379, 5.922, 14.119]]}, "structure_after_r2SCAN": {"cell_angstrom": [10.5, 10.5, 30.0], "elements": "O O Si Si O O O O O Si O O O Si Si Si O O Si O Si O O Si O Si O Si O O O O O O O Si Si O Si O Si Si Si O O O Si Si O Si O O O O Si O O Si O O O O O O Si O O O O O Si O Hf O O O O Hf Hf Hf O O O O O Hf O Hf O Hf O O O O Hf Hf O O Hf O O O Hf Hf Hf O O O O Hf O O Hf O O Hf Hf O O O O O O O O Hf O Hf O O O O Hf O O O Hf Hf O Hf O O Hf O Ba O O O O Ba O O O Th Th Th O O Th O Th O O O O Th", "tags": "0101110001010011111010110011101101100000001000010100000110111011010100112212122211112121211122221212111212221122211211221221111211121221222112121111111111111111111111", "positions_angstrom": [[4.548, 9.423, 6.393], [2.181, 3.206, 10.101], [1.286, 8.733, 9.002], [2.435, 1.802, 9.345], [6.45, 10.035, 13.875], [2.916, 0.703, 10.366], [8.358, 1.677, 8.563], [8.595, 7.397, 7.856], [8.01, 4.345, 7.668], [4.852, 5.701, 10.246], [7.079, 8.586, 5.903], [9.732, 3.654, 9.516], [4.397, 6.359, 8.78], [4.321, 5.8, 7.283], [7.793, 9.846, 14.772], [4.884, 9.807, 14.256], [4.442, 8.506, 13.392], [9.012, 4.367, 11.994], [9.809, 4.826, 10.683], [0.946, 1.65, 8.545], [9.356, 7.47, 9.307], [2.76, 8.645, 8.314], [3.954, 0.447, 13.543], [5.838, 2.85, 10.722], [8.089, 6.135, 5.677], [7.242, 4.876, 6.324], [9.951, 3.937, 19.575], [3.037, 3.58, 11.404], [2.706, 0.513, 17.525], [6.336, 0.711, 5.421], [5.445, 6.767, 11.26], [2.23, 7.442, 12.013], [6.229, 2.314, 7.46], [8.316, 2.847, 13.937], [3.59, 5.109, 11.198], [0.662, 1.818, 6.934], [0.393, 9.435, 6.327], [3.767, 2.085, 8.395], [6.037, 2.273, 5.863], [2.039, 2.406, 6.358], [8.977, 3.139, 8.132], [6.831, 1.205, 8.461], [10.598, 10.264, 14.413], [0.237, 0.528, 6.028], [6.647, 10.227, 7.84], [4.456, 2.57, 5.722], [3.451, 2.866, 6.977], [7.637, 7.1, 16.166], [1.895, 8.942, 5.885], [1.111, 6.34, 12.562], [9.952, 2.892, 6.849], [6.951, 3.549, 5.351], [3.434, 4.455, 7.26], [9.718, 8.455, 5.734], [8.378, 7.651, 6.269], [4.464, 2.711, 11.566], [10.458, 1.079, 15.37], [3.227, 8.516, 6.74], [0.741, 5.309, 11.29], [8.96, 6.079, 10.088], [8.844, 8.675, 10.223], [3.613, 6.975, 6.413], [7.089, 2.742, 11.716], [5.714, 4.291, 9.939], [6.135, 9.835, 6.342], [6.092, 1.472, 9.86], [0.512, 7.299, 9.178], [7.943, 8.243, 15.011], [0.296, 9.447, 7.94], [5.799, 5.492, 6.717], [7.705, 3.822, 12.802], [1.112, 9.487, 10.381], [1.687, 0.775, 22.676], [5.522, 9.53, 22.197], [6.948, 0.755, 20.551], [0.319, 0.779, 24.149], [1.366, 7.554, 20.435], [9.524, 2.525, 23.777], [1.686, 7.775, 22.675], [9.524, 9.524, 23.779], [1.813, 4.31, 20.619], [5.305, 2.517, 18.046], [0.809, 5.805, 17.844], [0.975, 10.495, 13.057], [5.567, 7.778, 24.155], [8.224, 8.057, 19.261], [8.379, 0.775, 24.205], [8.758, 4.552, 18.01], [2.799, 2.525, 22.393], [1.213, 1.996, 16.98], [2.284, 3.115, 18.211], [4.462, 4.288, 14.612], [0.32, 7.778, 24.15], [8.379, 4.276, 24.204], [4.271, 9.524, 23.78], [6.936, 7.776, 22.681], [2.005, 5.712, 13.814], [0.272, 6.031, 22.192], [3.703, 2.458, 14.154], [8.047, 2.526, 22.393], [7.46, 8.009, 17.492], [8.936, 6.138, 16.394], [8.611, 2.241, 15.751], [1.686, 4.276, 22.676], [5.183, 9.842, 20.11], [8.378, 7.774, 24.206], [5.567, 0.777, 24.154], [8.048, 6.026, 22.392], [4.369, 1.172, 20.049], [6.12, 2.556, 19.903], [8.05, 9.525, 22.393], [5.568, 4.277, 24.156], [4.271, 6.025, 23.782], [1.6, 1.054, 20.529], [7.918, 2.631, 18.845], [4.272, 2.524, 23.782], [4.625, 0.837, 17.14], [7.449, 3.688, 16.466], [0.272, 9.53, 22.193], [5.521, 6.03, 22.198], [6.9, 4.303, 20.662], [0.319, 4.277, 24.148], [3.126, 4.276, 24.204], [2.015, 8.237, 17.442], [9.164, 6.369, 19.344], [2.886, 2.722, 19.984], [10.606, 0.974, 18.338], [6.936, 0.774, 22.682], [6.541, 7.823, 20.41], [6.825, 5.28, 18.399], [10.006, 3.261, 16.819], [3.127, 0.775, 24.204], [3.974, 8.062, 17.364], [0.272, 2.53, 22.191], [2.8, 9.526, 22.389], [2.352, 2.458, 15.434], [9.523, 6.025, 23.778], [6.935, 4.276, 22.681], [5.52, 2.531, 22.198], [5.607, 5.756, 19.984], [6.248, 6.393, 15.69], [3.126, 7.775, 24.203], [0.609, 5.767, 19.818], [2.799, 6.026, 22.391], [7.901, 7.294, 12.368], [4.49, 4.045, 19.992], [10.305, 6.919, 13.289], [5.11, 1.853, 15.51], [0.532, 8.957, 15.229], [9.574, 0.474, 11.066], [7.8, 0.39, 15.978], [3.449, 6.86, 15.762], [9.048, 10.13, 13.738], [5.375, 4.483, 16.739], [9.556, 1.765, 20.068], [2.715, 9.615, 11.955], [4.589, 9.554, 15.824], [9.53, 9.44, 19.529], [0.987, 6.825, 15.846], [5.573, 9.86, 18.156], [1.377, 9.534, 19.269], [6.7, 5.007, 13.123], [2.36, 3.188, 12.765], [3.64, 8.827, 19.466], [4.557, 6.4, 18.326], [4.291, 6.219, 13.556]]}, "run_times": ["melt and quench of 2 cells with the learned potential PET-MAD, 64 runs (166 atoms): 2,287 to 4,981 s each on 4 vCPUs (AMD EPYC, Intel Xeon).", "r²SCAN relaxation, 128 runs (166 atoms): 161 to 1,592 s each on 16 vCPUs (AMD EPYC, Intel Xeon).", "HSE06 single point, 4 runs (166 atoms): 442 to 631 s each on 16 vCPUs (AMD EPYC)."]}